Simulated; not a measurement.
{"formula": "K2LiAgCl4", "space_group": "Imma", "property": "spin–orbit splittings at the band edges", "method": {"name": "r²SCAN with spin–orbit coupling", "program": "dft", "known_error": "In our tests on 11 semiconductors with no atom heavier than tellurium, r²SCAN's split-off energies were typically 5% under the measured ones (in Carrier and Wei, arXiv:cond-mat/0403409), while its gaps are usually too narrow, and its spin splittings have had only one test against measurement (Sakano et al., arXiv:1205.3005)."}, "notes": ["The bands, and so the gap, were made self-consistent with spin–orbit coupling, with no atom moved.", "The crystal has an inversion, which with time reversal keeps every level twofold, so no band's spins are split.", "Coordinates of k are in the reciprocal axes of the conventional cell.", "The remaining notes are on the crystal's structure and ground state.", "r²SCAN+rVV10 puts Cu's and Ag's filled d levels too high, so such a compound's gap is typically 1 to 2 eV too narrow, and can close."], "values": {"r²SCAN_gap_without_the_coupling_eV": 3.69, "r²SCAN_gap_with_the_coupling_eV": 3.66, "valence_top_at": "zone-boundary point k = (0.5, 0, 0.5)", "conduction_bottom_at": "Γ", "valence_spin_splitting_meV": 0, "valence_spin_splitting_coefficient_α_eV_Å": 0, "conduction_spin_splitting_meV": 0, "conduction_spin_splitting_coefficient_α_eV_Å": 0}, "structure": {"cell": {"a": 8.03, "b": 8.277, "c": 11.542}, "sites": [["K", "4a", 0, 0, 0], ["K", "4c", 0.25, 0.25, 0.25], ["Li", "4d", 0.25, 0.25, 0.75], ["Ag", "4b", 0, 0, 0.5], ["Cl", "8h", 0, 0.0317, 0.741], ["Cl", "8i", 0.2293, 0.25, 0.5173]], "relaxed_in": "r²SCAN+rVV10", "starting_structure": "a calculated one from the Alexandria database"}, "ground_state": {"method": "r²SCAN+rVV10", "program": "dft", "energy_above_hull_meV_per_atom": 51, "magnetic_order": "none"}, "notes_on_the_results": {"notes": ["Without the coupling, neither edge is a threefold level that lies clear of the other bands, so no split-off energy is given.", "The remaining notes are on the crystal's structure and ground state.", "The crystal's relaxation began in space group C2/c with 16 atoms in the primitive cell, and ended within 0.03 Å of the higher symmetry of space group Imma."]}, "run_times": {"this_property": ["r²SCAN single point, 2 runs (16 atoms): 13 s (3×3×3 k-mesh) and 29 s (5×5×5 k-mesh) on 4 vCPUs (Intel Xeon).", "r²SCAN single point with band energies (16 atoms, 3×3×3 k-mesh, bands at 55 k-points): 8 s on 16 vCPUs (Intel Xeon).", "r²SCAN single point with band energies, 2 runs (16 atoms, 3×3×3 k-mesh): 19 s (bands at 20 k-points) and 21 s (bands at 15 k-points) on 4 vCPUs (Intel Xeon).", "r²SCAN+SOC single point with band energies (16 atoms, 3×3×3 k-mesh, with a search for the band edges over many further k-points): 27 s on 16 vCPUs (Intel Xeon).", "Together these used 15 vCPU-minutes."]}}